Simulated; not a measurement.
{"formula": "AgBi4F13", "space_group": "I-4", "property": "point defect", "of": {"defect": "Sr on Ag's site"}, "method": {"name": "HSE06 supercell at one k-point, with the atoms held where r²SCAN left them after a search in PBEsol, and corrected for its size", "program": "VASP 6.6.1, with our DFT code for the band gap and the permittivities, and pydefect 0.10.1 for the correction"}, "notes": ["Charges from +1 to −1 were calculated, in a supercell of 72 atoms whose images lie 10.9 Å apart. There, at one mean-value k-point, away from Γ, VASP relaxed nine defect structures with PBEsol, and then, with r²SCAN, the best at each charge that the defect held. A relaxation stops, often at its first step in the second functional, once it is predicted to gain under 4 meV more in the first or 8 meV in the second, and that gain is counted. One that runs out of steps may have up to 50 meV left. The size correction (after Kumagai and Oba) uses a static permittivity of 20 to 36 by axis.", "Only the nearest neighbours are listed, so longer bonds may be left out.", "In such a compound of Bi, HSE06's gap may be too wide as well as too narrow, and the levels' depths err with it.", "The remaining notes are on the crystal's structure and ground state.", "r²SCAN puts Cu's and Ag's filled d levels too high, so such a compound's gap is typically 1 to 2 eV too narrow, and can close.", "With spin–orbit coupling a gap in r²SCAN is usually too narrow, so it needn't be nearer the real one than the gap without."], "caution": "Some of these results are doubtful; see the notes after them.", "values": {"host_band_gap_eV": 5.66, "stable_charges": [1, 0], "further_charges_may_be_stable": true, "transition_levels": [{"charges": "+1/0", "above_valence_band_eV": 4.82, "below_conduction_band_eV": 0.84}]}, "structure": {"cell": {"a": 9.093, "c": 6.043}, "sites": [["Ag", "2a", 0, 0, 0], ["Bi", "8g", 0.0618, 0.2976, 0.5095], ["F", "2c", 0, 0.5, 0.25], ["F", "8g", 0.0665, 0.3588, 0.8935], ["F", "8g", 0.0834, 0.8588, 0.6871], ["F", "8g", 0.1204, 0.7704, 0.2765]], "relaxed_in": "r²SCAN", "starting_structure": "a guess, made by putting other elements into another crystal's structure, and relaxing or resizing it with learned potentials"}, "ground_state": {"method": "r²SCAN", "program": "our DFT code", "energy_above_hull_meV_per_atom": 0, "magnetic_order": "none"}, "notes_on_the_results": {"notes": ["VASP then ran HSE06 on two of the defect's structures and on the perfect cell, with the atoms held. Those are the states that were stable in r²SCAN or might become so, and the hybrid hasn't tested any other charge. The valence-band top is the perfect cell's highest level, moved by r²SCAN's step from its k-point to the true top, and the gap of 5.7 eV is HSE06's by our DFT code. These values leave out spin–orbit coupling, which narrows the ground state's gap by 0.84 eV.", "As the Fermi level rises through the gap, the defect's charge goes from +1 to 0. (+1/0) lies 4.82 eV above the valence-band top and 0.84 eV below the conduction-band bottom. No negative state was found to be stable in the gap (but no starting structure put a second electron into the first one's distortion).", "Counting from the valence-band top, the study from r²SCAN's energies, in the same gap, has (+1/0) at 4.25 eV. That study's energy at a charge of 0 isn't plain r²SCAN's, whose self-interaction tends to spread a carrier. The trapped electron's energy is taken from its orbital, as calculated in the same structure without that carrier.", "At a charge of +1, it has 8 F at 2.45 to 2.71 Å, where Ag had 8 F at 2.41 to 2.89 Å. At a charge of 0, with one unpaired electron and 81% of the atoms' spin on one Bi, it has 8 F at 2.44 to 2.72 Å, where Ag had 8 F at 2.41 to 2.89 Å.", "With self-interaction taken out, the study in r²SCAN traps an electron 1.41 eV from the conduction-band bottom, at a charge of 0. Methods can differ by half an eV or more on such a carrier, even on one structure.", "At a charge of −1 the extra electrons spread widely from each of the search's usual starting structures that settled in PBEsol, whose conduction band lies too low. A DX centre isn't ruled out."], "on_the_method": {"known_error": "Twenty donors' levels were 0.13 eV from measured ones on average, but the eight deeper than 0.1 eV were 0.3 off and the worst 1.2."}}, "run_times": {"this_property": ["Our DFT code, r²SCAN single point (18 atoms, 45 k-points): 11 s on 4 vCPUs (AMD EPYC).", "Our DFT code, HSE06 single point with band energies (18 atoms, 3×3×3 k-mesh, bands at 3 k-points): 54 s on 16 vCPUs (AMD EPYC).", "Our DFT code, r²SCAN single point with band energies (18 atoms, 5×5×5 k-mesh, bands at 4 k-points): 29 s on 4 vCPUs (Intel Xeon).", "Our DFT code, r²SCAN DFPT Γ-point phonons, permittivity and Born charges with their ground state (18 atoms, 45 k-points, further k-points of its own for the field's response): 49 s on 16 vCPUs (AMD EPYC).", "pydefect, finite-size charge corrections, 17 runs: 2 to 3 s each on 4 vCPUs, summing to 39 s.", "Its runs, timed or not, include those on the perfect crystal, and the semilocal search for the defect's structures."]}}